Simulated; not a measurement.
{"formula": "BaSr2Zn2Si2", "space_group": "R-3m", "property": "Bader charges", "method": {"name": "r²SCAN+rVV10, with Bader's analysis of the density", "program": "our DFT code", "known_error": "In our tests on over 100 crystals, our DFT code's and VASP's mean charges of an element differed by 0.01 e in the median, and by about 0.3 e at most, in perchlorates, where our DFT code's match a calculation with all the electrons."}, "notes": ["A Bader charge is not an oxidation state: in a salt it's usually smaller, and in an alloy it also counts how the atoms share the space.", "Our own script averages the atoms' charges, and gives any maximum of the density on a bond between two like atoms of a non-metal or metalloid to those atoms.", "Electrons between the atoms, as in an electride, count as an atom's unless the density has a maximum there."], "caution": "The crystal's structure or ground state is in some doubt; see the notes after the results.", "values": {"mean_charges_e": {"Ba": 1.22, "Sr": 1.1, "Zn": -0.3, "Si": -1.19}, "mean_basin_volumes_Å3": {"Ba": 28.3, "Sr": 30.7, "Zn": 21.9, "Si": 31.2}, "electrons_outside_the_atoms_per_formula_unit": 0.44}, "structure": {"cell": {"a": 4.297, "c": 39.091}, "sites": [["Ba", "3a", 0, 0, 0], ["Sr", "6c", 0, 0, 0.118], ["Zn", "6c", 0, 0, 0.3965], ["Si", "6c", 0, 0, 0.2701]], "relaxed_in": "r²SCAN+rVV10", "starting_structure": "a calculated one from the Alexandria database"}, "ground_state": {"method": "r²SCAN+rVV10", "program": "our DFT code", "energy_above_hull_meV_per_atom": 42, "magnetic_order": "ferromagnetic", "kind_of_order_is_decided_in_this_method": false}, "notes_on_the_results": {"notes": ["The density has maxima away from the nuclei, whose 0.44 electrons per formula unit belong to no atom.", "The basins leave out 6% of the cell, where the density is under 0.001 electrons per bohr³ or belongs to no atom.", "The remaining notes are on the crystal's structure and ground state.", "The magnetic order is undecided, since no order with opposed spins was tried. DFT often gives a metal weak moments that the real one lacks, so this one's may not be real."]}, "run_times": {"this_property": ["Our DFT code, r²SCAN+rVV10 single point with Bader charges (7 atoms, 432 k-points, spin-polarised): 26 s on 16 vCPUs (AMD EPYC)."]}}